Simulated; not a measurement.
{"material": "Mo₃Si on GaAs(001)", "family": "semiconductors under one contact", "design": {"semiconductor": "GaAs", "face": "(001)", "contact": "Mo3Si"}, "name": "Mo₃Si on GaAs(001)", "semiconductor": "GaAs", "semiconductor_face": "(001)", "contact": "Mo3Si", "contact_structure": "A15", "contact_space_group": "Pm-3n", "spin": "none, so any magnetic order is left out", "terminating_element": null, "segregated_element": null, "method": "Periodic cells of alternating semiconductor and contact, each with two interfaces and its own orientation of the contact, which takes the strain. The learned potential PET-MAD chose each cell's endings and arrangement. Our DFT code then relaxed all but the semiconductor's middle in r²SCAN (PAW, 480 eV). A barrier joins r²SCAN's Fermi level to the bulk's HSE06 band edges through the electrostatic potential in that middle, with spin–orbit coupling in the valence edge. It and the interface energy are means of the cell's two interfaces. The interface energy is against the bulk semiconductor and the strained contact, whose strain energy is the learned potential's, at the chemical potentials given, which are in the middle of any range that is left free, and against the pure element for any added atoms. That with no reservoir has each cell at the potentials that favour it least, of those that the two crystals allow. A relaxation has settled once its forces are under 0.12 eV/Å and the next step promises under 0.03 eV, or once they are under 0.35 eV/Å and two steps have gained under 0.03 eV.", "check_against_measurements": {"summary": "The calculated electron barriers were compared with 84 published values, for cleanly laid metals and a few silicides on 16 semiconductors, and their difference between two semiconductors under one contact was 0.42 eV off (root mean square), or 0.38 eV without two partly finished cases. Diamond, SiC, GaN and ZnO were then set aside, as their barriers had been 0.6 to 1.2 eV off in separate checks of changing the contact, and on the other eleven it was 0.30 eV off, against 0.58 eV for predicting none, with barriers that were 0.16 eV too low on average, and nearly 0.4 eV on ZnS, ZnTe and CdTe. The difference between two contacts on one III–V crystal was worse than predicting none, and so was that between two nitrides or other such compounds on Si or Ge. On Ge, counting a later comparison, six of the seven contacts that were calculated under 0.35 eV measure 0.49 to 0.60. The ordered alloys, InAs, GaSb, AlSb, AlP, BP, BAs, BeTe, CdSe, the polar faces of CdS, compound contacts on any of these but Si and Ge, hole barriers, interface energies and the effect of changing the face are unchecked.", "properties": {"electron barrier": {"bar": "missed, with an error in a change of 0.42 eV, against a bar of 0.40 and 1.50 for predicting no change, once two partly finished cases are counted", "least_change_taken_as_resolved": "0.45 eV"}}, "failed": {"a barrier's change between two contacts on one III–V crystal": "an error in a change of 0.22 eV, against a bar of 0.40 and 0.17 for predicting no change", "a barrier's change between two nitrides or other such compounds on Si or Ge": "an error in a change of 0.36 eV, against a bar of 0.40 and 0.26 for predicting no change"}}, "notes": ["with one cell, the barrier is that of the arrangement found, and another search could give a different one", "arsenic's chemical potential is against its layers as r²SCAN relaxed them, which lie much further apart than in grey arsenic", "every interface is clean and at 0 K; the search lets the outer 3 to 4 Å of each crystal mix, which for a reactive metal can take up most or all of the contact, as that may be only 11 Å thick", "the search is short and can miss the lowest arrangement, and the barriers have no image lowering or band bending", "the k-mesh is shifted to leave out the zone's centre, so states at a band's very edge aren't sampled; a negative barrier means that the Fermi level lies in the band, and its size is rough", "VASP supplied the band edges' small steps from the k-mesh to the true extrema, and the spin–orbit shift"], "caution": "Some of these results are doubtful; see the notes after them.", "electron_barrier_eV": 0.62, "hole_barrier_eV": 0.6, "hse06_band_gap_eV": 1.23, "interface_energy_J_per_m2": 1.29, "interface_energy_with_no_reservoir_J_per_m2": 1.85, "values_are": "means over the cells", "cells_without_a_result": 0, "barrier_standard_error_eV": 0.14, "barrier_standard_error_is": "from the 0.14 eV by which such a contact's cells usually scatter", "chemical_potentials_against_the_elements_eV": {"Ga": -0.45, "As": -0.45, "Mo": -0.22, "Si": -0.66}, "cells": [{"contact_face": "(110)", "contact_strains_percent": [0.5, -5.2], "area_angstrom2": 96.5, "formula": "As54Ga48Mo72Si18", "electron_barrier_eV": 0.62, "hole_barrier_eV": 0.6, "interface_energy_J_per_m2": 1.29, "rough_electron_barriers_at_the_semiconductors_upper_and_lower_faces_from_the_field_in_its_middle_eV": [0.56, 0.68], "k_mesh": [4, 2, 1], "largest_force_eV_per_angstrom": 0.116, "relaxation_settled": true, "thickest_mixed_layer_angstrom": 0.0, "contact_atoms": 90, "contact_atoms_over_3.6_angstrom_from_the_semiconductors": 54, "structure_from_the_learned_potential": {"lattice_angstrom": [[8.019, 0.0, 0.0], [0.0, 12.029, 0.0], [-0.689, 1.991, 37.49]], "species": ["Si", "Si", "Si", "Si", "Si", "Si", "Mo", "Mo", "Mo", "Mo", "Mo", "Mo", "Mo", "Mo", "Mo", "Mo", "Mo", "Mo", "Mo", "Mo", "Mo", "Mo", "Mo", "Mo", "As", "As", "As", "As", "As", "As", "Ga", "Ga", "Ga", "Ga", "Ga", "Ga", "As", "As", "As", "As", "As", "As", "Ga", "Ga", "Ga", "Ga", "Ga", "Ga", "As", "As", "As", "As", "As", "As", "Ga", "Ga", "Ga", "Ga", "Ga", "Ga", "As", "As", "As", "As", "As", "As", "Ga", "Ga", "Ga", "Ga", "Ga", "Ga", "As", "As", "As", "As", "As", "As", "Ga", "Ga", "Ga", "Ga", "Ga", "Ga", "As", "As", "As", "As", "As", "As", "Ga", "Ga", "Ga", "Ga", "Ga", "Ga", "As", "As", "As", "As", "As", "As", "Ga", "Ga", "Ga", "Ga", "Ga", "Ga", "As", "As", "As", "As", "As", "As", "Ga", "Ga", "Ga", "Ga", "Ga", "Ga", "As", "As", "As", "As", "As", "As", "Mo", "Mo", "Mo", "Mo", "Mo", "Mo", "Mo", "Mo", "Mo", "Mo", "Mo", "Mo", "Mo", "Mo", "Mo", "Mo", "Mo", "Mo", "Si", "Si", "Si", "Si", "Si", "Si", "Mo", "Mo", "Mo", "Mo", "Mo", "Mo", "Mo", "Mo", "Mo", "Mo", "Mo", "Mo", "Mo", "Mo", "Mo", "Mo", "Mo", "Mo", "Si", "Si", "Si", "Si", "Si", "Si", "Mo", "Mo", "Mo", "Mo", "Mo", "Mo", "Mo", "Mo", "Mo", "Mo", "Mo", "Mo", "Mo", "Mo", "Mo", "Mo", "Mo", "Mo"], "cartesian_positions_angstrom": [[6.038, 6.035, -15.278], [1.981, 6.02, -15.279], [0.698, 2.016, -15.249], [7.322, 10.037, -15.252], [3.35, 10.038, -15.244], [4.669, 2.016, -15.24], [0.052, 4.553, -14.366], [7.964, 7.498, -14.365], [2.751, 0.54, -14.338], [5.265, 11.509, -14.336], [5.378, 8.578, -14.339], [2.638, 3.472, -14.335], [4.01, 6.024, -13.654], [-0.001, 12.036, -13.602], [5.364, 4.026, -13.603], [2.654, 8.018, -13.604], [1.321, 10.012, -13.579], [6.699, 2.034, -13.578], [6.54, 6.366, -12.509], [1.471, 5.687, -12.507], [6.771, 9.656, -12.497], [1.246, 2.398, -12.496], [3.869, 10.346, -12.342], [4.143, 1.709, -12.337], [6.041, 0.035, -11.912], [1.975, 12.019, -11.918], [3.395, 4.129, -11.863], [4.627, 7.931, -11.869], [0.603, 8.023, -11.837], [7.415, 4.032, -11.842], [5.734, 10.006, -10.008], [2.313, 2.005, -10.006], [6.129, 6.112, -9.953], [1.895, 5.904, -9.951], [2.751, 10.098, -9.904], [5.261, 1.917, -9.889], [5.951, 3.999, -8.62], [2.076, 8.02, -8.62], [5.96, 12.008, -8.511], [2.059, 0.005, -8.515], [5.992, 8.051, -8.468], [2.029, 3.961, -8.471], [7.974, 3.964, -7.141], [0.048, 8.058, -7.142], [8.02, -0.002, -7.142], [3.995, 7.992, -7.063], [4.028, 4.032, -7.065], [4.008, 12.026, -7.024], [4.017, 2.018, -5.652], [4.01, 6.011, -5.643], [4.003, 10.005, -5.65], [8.011, 1.989, -5.688], [8.021, 6.011, -5.726], [8.03, 10.034, -5.689], [6.015, 10.024, -4.253], [6.015, 2.005, -4.253], [6.015, 6.015, -4.253], [2.005, 10.024, -4.253], [2.005, 2.005, -4.253], [2.005, 6.015, -4.253], [6.015, 0.0, -2.835], [6.015, 4.01, -2.835], [6.015, 8.019, -2.835], [2.005, 12.029, -2.835], [2.005, 4.01, -2.835], [2.005, 8.019, -2.835], [0.0, 8.019, -1.418], [0.0, 0.0, -1.418], [0.0, 4.01, -1.418], [4.01, 8.019, -1.418], [4.01, 0.0, -1.418], [4.01, 4.01, -1.418], [0.0, 10.024, 0.0], [0.0, 2.005, 0.0], [0.0, 6.015, 0.0], [4.01, 10.024, 0.0], [4.01, 2.005, 0.0], [4.01, 6.015, 0.0], [2.005, 6.015, 1.418], [2.005, 10.024, 1.418], [2.005, 2.005, 1.418], [6.015, 6.015, 1.418], [6.015, 10.024, 1.418], [6.015, 2.005, 1.418], [2.005, 8.019, 2.835], [2.005, 12.029, 2.835], [2.005, 4.01, 2.835], [6.015, 8.019, 2.835], [6.015, 12.029, 2.835], [6.015, 4.01, 2.835], [4.01, 4.01, 4.253], [4.01, 8.019, 4.253], [4.01, 0.0, 4.253], [8.019, 4.01, 4.253], [8.019, 8.019, 4.253], [8.019, 0.0, 4.253], [4.0, 6.025, 5.68], [3.978, 10.02, 5.691], [3.967, 1.997, 5.667], [8.057, 6.021, 5.668], [8.053, 10.028, 5.69], [8.025, 1.994, 5.677], [5.985, 1.97, 7.031], [6.038, 6.055, 7.034], [6.016, 10.024, 7.041], [1.989, 2.018, 7.137], [2.013, 6.013, 7.141], [2.005, 10.027, 7.193], [6.01, 4.01, 8.361], [5.993, 11.996, 8.484], [6.036, 8.055, 8.489], [2.0, 4.012, 8.6], [1.98, 7.999, 8.644], [2.018, 0.031, 8.643], [4.126, 4.09, 9.928], [7.89, 3.928, 9.931], [4.072, 7.869, 9.954], [7.948, 0.159, 9.96], [4.095, 0.13, 10.086], [7.927, 7.879, 10.106], [4.038, 10.035, 11.66], [7.954, 10.021, 11.661], [5.255, 1.973, 11.682], [6.729, 6.037, 11.689], [2.61, 5.993, 11.804], [1.361, 2.026, 11.806], [4.74, 7.587, 12.447], [7.246, 0.433, 12.448], [7.468, 3.646, 12.47], [4.513, 4.366, 12.47], [1.86, 8.432, 12.51], [2.1, 11.607, 12.516], [5.994, 10.019, 13.487], [7.331, 8.011, 13.516], [4.66, 12.03, 13.516], [1.985, 4.006, 13.567], [3.329, 2.004, 13.568], [0.639, 6.005, 13.567], [3.282, 9.485, 14.25], [0.684, 10.562, 14.251], [5.953, 5.481, 14.282], [6.03, 2.534, 14.284], [3.367, 6.539, 14.289], [0.597, 1.476, 14.289], [5.314, 8.021, 15.178], [6.673, 12.027, 15.181], [2.636, 12.02, 15.186], [1.334, 8.029, 15.184], [7.973, 3.999, 15.209], [4.014, 4.019, 15.209], [7.319, 6.514, 16.059], [1.973, 2.501, 16.079], [4.649, 10.525, 16.05], [7.335, 9.518, 16.051], [1.99, 5.511, 16.079], [4.665, 1.499, 16.062], [5.993, 4.007, 16.953], [0.644, 12.026, 16.94], [3.321, 8.018, 16.937], [4.659, 6.013, 16.963], [7.327, 2.0, 16.966], [1.983, 10.022, 16.94], [0.64, 7.508, 17.83], [3.315, 3.494, 17.841], [5.986, 11.517, 17.829], [5.997, 8.53, 17.825], [0.648, 4.514, 17.845], [3.322, 0.506, 17.837], [2.654, 6.015, 18.711], [5.327, 2.003, 18.718], [7.998, 10.028, 18.704], [6.662, 6.013, 18.714], [1.311, 2.001, 18.721], [3.987, 10.026, 18.703], [4.662, 4.511, 19.595], [7.331, 0.506, 19.598], [1.988, 8.53, 19.582], [4.651, 7.506, 19.586], [7.324, 3.493, 19.604], [1.974, 11.519, 19.589], [3.319, 2.001, 20.461], [5.989, 10.023, 20.457], [0.65, 6.01, 20.462], [1.986, 4.004, 20.481], [4.653, 12.026, 20.478], [7.329, 8.016, 20.463], [6.006, 5.505, 21.366], [0.661, 1.502, 21.382], [3.325, 9.525, 21.35], [3.313, 6.508, 21.352], [5.975, 2.496, 21.385], [0.632, 10.525, 21.364]]}, "structure_relaxed_in_r2scan": {"lattice_angstrom": [[8.019, 0.0, 0.0], [0.0, 12.029, 0.0], [-0.695, 1.991, 37.539]], "species": ["Si", "Si", "Si", "Si", "Si", "Si", "Mo", "Mo", "Mo", "Mo", "Mo", "Mo", "Mo", "Mo", "Mo", "Mo", "Mo", "Mo", "Mo", "Mo", "Mo", "Mo", "Mo", "Mo", "As", "As", "As", "As", "As", "As", "Ga", "Ga", "Ga", "Ga", "Ga", "Ga", "As", "As", "As", "As", "As", "As", "Ga", "Ga", "Ga", "Ga", "Ga", "Ga", "As", "As", "As", "As", "As", "As", "Ga", "Ga", "Ga", "Ga", "Ga", "Ga", "As", "As", "As", "As", "As", "As", "Ga", "Ga", "Ga", "Ga", "Ga", "Ga", "As", "As", "As", "As", "As", "As", "Ga", "Ga", "Ga", "Ga", "Ga", "Ga", "As", "As", "As", "As", "As", "As", "Ga", "Ga", "Ga", "Ga", "Ga", "Ga", "As", "As", "As", "As", "As", "As", "Ga", "Ga", "Ga", "Ga", "Ga", "Ga", "As", "As", "As", "As", "As", "As", "Ga", "Ga", "Ga", "Ga", "Ga", "Ga", "As", "As", "As", "As", "As", "As", "Mo", "Mo", "Mo", "Mo", "Mo", "Mo", "Mo", "Mo", "Mo", "Mo", "Mo", "Mo", "Mo", "Mo", "Mo", "Mo", "Mo", "Mo", "Si", "Si", "Si", "Si", "Si", "Si", "Mo", "Mo", "Mo", "Mo", "Mo", "Mo", "Mo", "Mo", "Mo", "Mo", "Mo", "Mo", "Mo", "Mo", "Mo", "Mo", "Mo", "Mo", "Si", "Si", "Si", "Si", "Si", "Si", "Mo", "Mo", "Mo", "Mo", "Mo", "Mo", "Mo", "Mo", "Mo", "Mo", "Mo", "Mo", "Mo", "Mo", "Mo", "Mo", "Mo", "Mo"], "cartesian_positions_angstrom": [[6.048, 6.027, -15.301], [1.974, 6.014, -15.3], [0.709, 2.018, -15.278], [7.31, 10.03, -15.282], [3.365, 10.043, -15.27], [4.657, 2.001, -15.267], [0.054, 4.55, -14.358], [7.964, 7.496, -14.36], [2.738, 0.532, -14.317], [5.281, 11.508, -14.319], [5.383, 8.581, -14.322], [2.64, 3.464, -14.317], [4.012, 6.025, -13.661], [0.0, 12.034, -13.626], [5.365, 4.017, -13.606], [2.653, 8.026, -13.602], [1.314, 10.012, -13.619], [6.705, 2.029, -13.614], [6.517, 6.338, -12.514], [1.504, 5.702, -12.517], [6.763, 9.681, -12.487], [1.256, 2.365, -12.493], [3.866, 10.362, -12.378], [4.15, 1.681, -12.378], [6.053, 0.063, -11.913], [1.96, 11.977, -11.912], [3.383, 4.105, -11.87], [4.643, 7.945, -11.876], [0.577, 8.018, -11.873], [7.444, 4.025, -11.872], [5.778, 9.987, -10.012], [2.258, 2.043, -10.017], [6.182, 6.117, -9.934], [1.839, 5.914, -9.935], [2.903, 10.143, -9.855], [5.11, 1.887, -9.85], [5.928, 3.98, -8.632], [2.092, 8.05, -8.631], [5.952, 12.0, -8.505], [2.063, 0.03, -8.508], [6.001, 8.054, -8.446], [2.018, 3.975, -8.45], [7.95, 3.962, -7.139], [0.07, 8.067, -7.137], [8.018, 0.0, -7.149], [3.992, 7.988, -7.058], [4.026, 4.042, -7.06], [4.006, 12.029, -7.013], [4.018, 2.025, -5.647], [4.01, 6.014, -5.635], [4.001, 10.004, -5.646], [8.008, 1.986, -5.685], [8.02, 6.014, -5.729], [8.03, 10.044, -5.685], [6.015, 10.024, -4.253], [6.015, 2.005, -4.253], [6.015, 6.015, -4.253], [2.005, 10.024, -4.253], [2.005, 2.005, -4.253], [2.005, 6.015, -4.253], [6.015, 0.0, -2.835], [6.015, 4.01, -2.835], [6.015, 8.019, -2.835], [2.005, 12.029, -2.835], [2.005, 4.01, -2.835], [2.005, 8.019, -2.835], [0.0, 8.019, -1.418], [0.0, 0.0, -1.418], [0.0, 4.01, -1.418], [4.01, 8.019, -1.418], [4.01, 0.0, -1.418], [4.01, 4.01, -1.418], [0.0, 10.024, 0.0], [0.0, 2.005, 0.0], [0.0, 6.015, 0.0], [4.01, 10.024, 0.0], [4.01, 2.005, 0.0], [4.01, 6.015, 0.0], [2.005, 6.015, 1.418], [2.005, 10.024, 1.418], [2.005, 2.005, 1.418], [6.015, 6.015, 1.418], [6.015, 10.024, 1.418], [6.015, 2.005, 1.418], [2.005, 8.019, 2.835], [2.005, 12.029, 2.835], [2.005, 4.01, 2.835], [6.015, 8.019, 2.835], [6.015, 12.029, 2.835], [6.015, 4.01, 2.835], [4.01, 4.01, 4.253], [4.01, 8.019, 4.253], [4.01, 0.0, 4.253], [8.019, 4.01, 4.253], [8.019, 8.019, 4.253], [8.019, 0.0, 4.253], [4.041, 6.019, 5.671], [4.0, 10.023, 5.669], [3.946, 2.002, 5.67], [8.081, 6.018, 5.67], [8.04, 10.025, 5.668], [7.994, 2.0, 5.669], [5.96, 1.962, 7.041], [6.072, 6.058, 7.052], [6.022, 10.014, 7.052], [1.952, 2.007, 7.125], [2.059, 6.012, 7.118], [2.01, 10.028, 7.12], [6.014, 4.006, 8.385], [5.874, 11.989, 8.48], [6.178, 8.052, 8.506], [2.001, 4.011, 8.587], [2.121, 8.018, 8.549], [1.893, 0.004, 8.568], [4.11, 4.061, 9.942], [7.914, 3.956, 9.949], [4.187, 7.897, 9.936], [7.834, 0.125, 9.947], [3.907, 0.172, 10.064], [8.164, 7.845, 10.097], [4.016, 10.043, 11.679], [7.956, 10.017, 11.684], [5.243, 1.945, 11.696], [6.718, 6.052, 11.71], [2.612, 6.004, 11.806], [1.349, 2.004, 11.804], [4.744, 7.606, 12.477], [7.234, 0.418, 12.481], [7.497, 3.665, 12.511], [4.484, 4.343, 12.508], [1.811, 8.393, 12.55], [2.121, 11.631, 12.57], [5.988, 10.021, 13.51], [7.305, 8.004, 13.554], [4.671, 12.037, 13.551], [1.979, 4.005, 13.566], [3.33, 2.001, 13.6], [0.628, 6.009, 13.602], [3.297, 9.488, 14.261], [0.662, 10.557, 14.265], [5.953, 5.483, 14.284], [6.021, 2.526, 14.289], [3.354, 6.531, 14.291], [0.601, 1.483, 14.293], [5.298, 8.011, 15.209], [6.676, 12.029, 15.21], [2.624, 12.009, 15.2], [1.334, 8.034, 15.197], [7.958, 3.987, 15.231], [4.018, 4.024, 15.23], [7.309, 6.516, 16.102], [1.966, 2.503, 16.108], [4.642, 10.522, 16.088], [7.331, 9.518, 16.091], [1.992, 5.507, 16.103], [4.669, 1.492, 16.106], [5.989, 4.004, 16.974], [0.645, 12.026, 16.953], [3.312, 8.015, 16.956], [4.653, 6.016, 17.001], [7.324, 1.994, 17.002], [1.979, 10.02, 16.967], [0.646, 7.505, 17.856], [3.316, 3.495, 17.858], [5.99, 11.51, 17.857], [5.985, 8.53, 17.85], [0.644, 4.514, 17.863], [3.311, 0.504, 17.86], [2.647, 6.012, 18.745], [5.318, 1.994, 18.747], [7.994, 10.023, 18.731], [6.661, 6.009, 18.741], [1.311, 1.996, 18.748], [3.982, 10.02, 18.734], [4.663, 4.51, 19.629], [7.33, 0.512, 19.633], [1.99, 8.541, 19.623], [4.644, 7.491, 19.626], [7.32, 3.487, 19.634], [1.965, 11.509, 19.624], [3.315, 2.001, 20.485], [5.984, 10.018, 20.484], [0.648, 6.008, 20.484], [1.981, 4.003, 20.508], [4.648, 12.024, 20.497], [7.327, 8.014, 20.48], [6.008, 5.508, 21.387], [0.664, 1.502, 21.405], [3.323, 9.528, 21.393], [3.31, 6.5, 21.392], [5.966, 2.496, 21.401], [0.623, 10.517, 21.392]]}}], "notes_on_the_results": {"notes": ["in cell 1 the two interfaces together are rich in the semiconductor's anions, as the search could choose among a face's endings and add atoms; a real contact with fewer to draw on could have another barrier", "the search could add or remove atoms at the chemical potentials given, as if from a reservoir, and the interface energy includes what that gained; had the two crystals been their only source, with pure elements left over, the same cells would give 1.85 J/m², or less if those elements reacted in turn", "the calculated gap is 0.2 to 0.4 eV narrower than the measured one"]}, "run_times": ["structure search with the learned potential PET-MAD (192 atoms): 1,168 s on 16 vCPUs (AMD EPYC).", "r²SCAN relaxation in our DFT code (192 atoms): 205 s on 60 vCPUs (Intel Xeon).", "r²SCAN single point in our DFT code (192 atoms): 325 s on 60 vCPUs (AMD EPYC)."]}